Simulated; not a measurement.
{"formula": "La4Ir3", "space_group": "R-3m", "property": "electric field gradients and quadrupole couplings", "method": {"name": "r²SCAN", "program": "dft", "known_error": "These runs use's own PAW data, which differ from the ground state's."}, "notes": ["The gradients are for atoms at rest. Vzz is the tensor's principal value of largest size. A coupling is the size of eQVzz/h, for the isotope's tabulated quadrupole moment Q (Stone, IAEA, INDC(NDS)-0833, 2021). A site's number counts its element's sites in the structure's order.", "Spin–orbit coupling is left out, which can move the gradients at and beside Ir. In our tests it moved some heavy elements' by next to nothing, and Bi's in Bi₂Se₃ by over half."], "caution": "Some of these results are doubtful; see the notes after them.", "values": {"sites": {"La1": {"Vzz_1e21_V_per_m2": -7.61, "asymmetry": 0.0, "isotope": "139La", "quadrupole_coupling_size_MHz": 37.9, "highest_NQR_line_MHz": 8.12}, "La2": {"Vzz_1e21_V_per_m2": 6.52, "asymmetry": 0.0, "isotope": "139La", "quadrupole_coupling_size_MHz": 32.5, "highest_NQR_line_MHz": 6.96}, "Ir1": {"Vzz_1e21_V_per_m2": -2.41, "asymmetry": 0.0, "Vzz_axis": "along c (towards a neighbouring La)", "isotope": "191Ir", "quadrupole_coupling_size_MHz": 47.5, "highest_NQR_line_MHz": 23.8}, "Ir2": {"Vzz_1e21_V_per_m2": -0.8, "asymmetry": 0.0, "Vzz_axis": "along c (towards a neighbouring La)", "isotope": "191Ir", "quadrupole_coupling_size_MHz": 15.7, "highest_NQR_line_MHz": 7.85}}}, "structure": {"cell": {"a": 5.018, "c": 24.966}, "sites": [["La", "6c", 0, 0, 0.1251], ["La", "6c", 0, 0, 0.3748], ["Ir", "3a", 0, 0, 0], ["Ir", "6c", 0, 0, 0.2464]], "relaxed_in": "r²SCAN", "starting_structure": "a guess, made by putting other elements into a known structure and scaling its cell"}, "ground_state": {"method": "r²SCAN", "program": "dft", "energy_above_hull_meV_per_atom": 58, "magnetic_order": "none"}, "notes_on_the_results": {"notes": ["At Ir1, a coarser mesh of k-points changes the gradient by 6%.", "At Ir2, a coarser mesh of k-points changes the gradient by 15%.", "By Löwdin's projections in the DFT code, Ir1's d orbitals hold 8.11 electrons, and dxy + dx²−y² − (dxz + dyz)/2 − dz² is +0.02, with z along the axis of Vzz; Ir2's d orbitals hold 8.12 electrons, and dxy + dx²−y² − (dxz + dyz)/2 − dz² is 0.00, with z along the axis of Vzz. These counts move charge from anions to cations, so they compare only between sites with like neighbours, and to about 0.03 electron. A positive imbalance makes Vzz more positive, but uneven p orbitals, which aren't counted, often outweigh it.", "The gradient at Ir1 and Ir2 is less sure than the known error says.", "At La1 and La2, a coarser mesh of k-points may change the gradient by up to a quarter, or by 0.04 × 10²¹ V/m² where it is small.", "The remaining notes are on the crystal's structure and ground state.", "The crystal lies 58 meV per atom above another structure of this formula, one built by analogy with a form of La₄Rh₃, in space group I-43d."]}, "run_times": {"this_property": ["r²SCAN single point with electric field gradients (7 atoms, 2,048 k-points): 2.2 min on 4 vCPUs (Intel Xeon).", "r²SCAN single point with electric field gradients on a coarser k-mesh as a check (7 atoms, 1,323 k-points): 2.2 min on 4 vCPUs (Intel Xeon).", "r²SCAN single point (7 atoms, 500 k-points): 22 s on 4 vCPUs (Intel Xeon).", "Together these used 19 vCPU-minutes."]}}